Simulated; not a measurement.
{"property": "migration barrier, by several methods", "host": "BN", "host_structure": "zinc-blende", "defect": "interstitial S", "charge": 2, "unpaired_electrons": 2, "definition": "The highest point of the lowest path that was found on which the guest can travel without end in at least one direction, counted from the defect's lowest form (a form is a relaxed local minimum), at a fixed charge and spin. As for diffusion in equilibrium, the path needn't pass through that form, though a guest that starts there has to get out of it first. The guest may take a host atom's site while that atom stays beside it (within 3.3 Å for the lowest form, unless the path has a lower one, and about 4.7 Å on the way, or 0.3 Å more in the larger cell). It leaves out the energy to form the defect, and any trapping at others. That path is r²SCAN's, for travel in all three dimensions. A rough first look in r²SCAN tried the charges +2, 0 and −2. This one was taken as the lowest of those over part of the gap. It needn't be the stable one at a given Fermi level.", "in_every_method": "The structures are r²SCAN's, in fixed supercells on the host's r²SCAN lattice, and the other methods' values are at those. A method shares the doubts of those that it builds on. There is no zero-point, thermal or spin–orbit term, and the two functionals have no added dispersion term. The number of unpaired electrons is held. A charged cell has a uniform background, and no correction, which would nearly cancel in a barrier.", "check_against_measurements": "Only the two functionals were set against measurements of anything like this defect. The search can miss a lower form or path, which no later method would mend, and a measured barrier can include trapping or be along a harder direction.", "methods": [{"method": "r²SCAN", "program": "dft", "how": "Plane-wave PAW DFT, on the host's r²SCAN lattice, with the supercell fixed and all atoms free. Forms were relaxed from many starts and joined by climbing-image elastic bands, in r²SCAN at 420 eV, in 128 sites with one mean-value k-point. The search then went on from its low forms and hops in 432 sites with the Γ point. In all it took 339 relaxations and 262 bands in r²SCAN. r²SCAN's barrier is from single points on the deciding structures, at 520 eV with one mean-value k-point. Those runs were made earlier, and aren't among the times below.", "known_error": "It missed 10 loosely measured barriers of interstitials, most in nitrides, by 0.43 eV on average (at worst 1.15 too low).", "doubts": ["Some of these results are doubtful; see the notes after them."], "barrier_eV": 4.83, "notes_on_the_results": {"doubts": ["If the spin changes on the way, to 0 unpaired electrons, the barrier in r²SCAN could be as low as 4.10 eV. The crossing between the spins wasn't calculated.", "If the spin changes on the way, to 0 unpaired electrons, the barrier in HSE06 could be as low as 4.08 eV. The crossing between the spins wasn't calculated. That was in the earlier runs, in which HSE06 also relaxed the structures."]}}, {"method": "HSE06", "program": "dft", "how": "r²SCAN's value, plus the change from r²SCAN to HSE06 in self-consistent single points, in 128 sites at 520 eV with one mean-value k-point.", "known_error": "With its own structures it did about as well as r²SCAN on those.", "barrier_eV": 4.94}, {"method": "RPA+ on r²SCAN's orbitals", "program": "dft", "how": "r²SCAN's value, plus the change from r²SCAN to exact exchange with random-phase correlation and a local short-range correction, evaluated once on r²SCAN's orbitals. That is for the whole cell of 128 sites at 500 eV, without the cores' correlation, at the one k-point (½, ½, 0).", "known_error": "It wasn't checked on this sort of defect, and was no nearer than r²SCAN to other guests' measured barriers. Another k-point moved its change by up to 0.24 eV in a test with a small gap, and by 0.03 or less in four others.", "doubts": ["Some of these results are doubtful; see the notes after them."], "barrier_eV": 4.8, "each_run_with_its_scf": ["19.6 minutes on 32 vCPUs, with 26 GiB", "19.2 minutes on 32 vCPUs, with 26 GiB"], "notes_on_the_results": {"doubts": ["The program warned of lost_moment, as given below."]}}, {"method": "RPA+ on HSE06's orbitals", "program": "dft", "how": "HSE06's value, plus the change from HSE06 to exact exchange with random-phase correlation and a local short-range correction, evaluated once on HSE06's orbitals. That is for the whole cell of 128 sites at 500 eV, without the cores' correlation, at the one k-point (½, ½, 0).", "known_error": "It wasn't checked on this sort of defect, and was no nearer than r²SCAN to other guests' measured barriers. Other k-points moved its change by up to 0.05 eV in five hops in Si and Ge.", "doubts": ["Some of these results are doubtful; see the notes after them."], "barrier_eV": 4.85, "each_run_with_its_scf": ["28.2 minutes on 32 vCPUs, with 34 GiB", "27.6 minutes on 32 vCPUs, with 34 GiB"], "notes_on_the_results": {"doubts": ["The program warned of lost_moment, as given below."]}}, {"method": "CCSD(T) embedded in RPA+", "program": "dft", "how": "The value in RPA+ on HSE06's orbitals, plus the change when coupled cluster with singles, doubles and perturbative triples replaces it for 28 electrons on and around 1 S, 3 N and 6 B, in the same cell and at the same k-point. It keeps about 8 to 11 virtual natural orbitals for each occupied one, with an MP2 correction for more. The rest of the crystal stays in RPA+.", "known_error": "It wasn't checked on this sort of defect, and was no nearer than r²SCAN to other guests' measured barriers. A larger region or more virtual orbitals moved it by up to 0.03 eV in five simple closed-shell hops.", "doubts": ["Some of these results are doubtful; see the notes after them."], "barrier_eV": 4.85, "each_run_with_its_scf_and_rpa": ["44.4 minutes on 32 vCPUs, with 34 GiB", "43.1 minutes on 32 vCPUs, with 34 GiB"], "notes_on_the_results": {"doubts": ["The program warned of embedding_orbital_count_uncertain and lost_moment, as given below."]}}], "warnings_in_those_runs": {"lost_moment": "An atom or the cell lost its initial magnetic moment.", "correlation_precision": "With these settings, the correlated method runs partly below double precision.", "embedding_orbital_count_uncertain": "The ccsd_t region doesn't have a well-defined number of occupied orbitals, so its energy can jump between runs."}, "structures": {"about": "r²SCAN's places in the smaller cell, in Å, of the atoms near the change, at the minimum and then at the saddle, where like atoms are paired by nearness. The saddle needn't lie beside the minimum, so the arrows needn't show a single hop, and an atom's periodic image may be nearer to the guest than the place that is shown. A star marks CCSD(T)'s region.", "unit_cell_ang": [[3.61, 0.0, 0.0], [0.0, 3.61, 0.0], [0.0, 0.0, 3.61]], "supercell_ang": [[0.0, 7.219, 7.219], [7.219, 0.0, 7.219], [7.219, 7.219, 0.0]], "atoms": ["S* 0.00 0.00 0.00 → -0.08 -0.81 -0.57", "N* -0.61 1.72 1.72 → -0.06 0.60 0.02", "N* 0.63 1.82 1.82 → 0.00 1.84 1.83", "B* 1.28 0.90 0.90 → 0.96 1.04 0.96", "B* -1.04 1.00 -1.07 → -1.00 1.13 -0.99", "B* -1.12 2.74 0.76 → -0.92 2.72 0.88", "B* -1.12 0.76 2.74 → -0.89 0.86 2.66", "B* 1.02 -1.06 -1.06 → 1.50 -1.03 -0.98", "B* -1.04 -1.07 1.00 → -1.05 -1.18 0.98", "N* 0.01 -1.87 -1.87 → -0.15 -1.99 -1.93", "N -1.93 1.79 -0.11 → -1.88 1.86 -0.04", "N -1.83 -1.87 -0.04 → -1.92 -1.96 -0.04", "N 1.92 1.79 -0.09 → 1.85 1.81 -0.05", "N -1.93 -0.11 1.79 → -1.79 -0.07 1.72", "N -1.88 1.76 3.60 → -1.81 1.75 3.55", "N -1.88 3.60 1.76 → -1.81 3.59 1.77", "N -0.01 1.79 -1.87 → 0.00 1.82 -1.90", "B 1.12 2.78 2.78 → 0.90 2.70 2.70", "B -0.90 -2.77 -0.95 → -0.99 -2.89 -0.96", "N -1.83 -0.04 -1.87 → -1.84 -0.02 -1.84", "B -0.90 -0.95 -2.77 → -0.97 -0.95 -2.80", "N 1.83 -1.87 -0.05 → 1.98 -1.95 -0.02", "B -2.79 0.84 0.84 → -2.73 0.86 0.84", "B 0.90 2.67 -0.95 → 0.91 2.71 -0.96", "N 1.83 -0.05 -1.87 → 1.93 -0.04 -1.90", "B -2.76 2.67 2.67 → -2.71 2.66 2.66", "N -0.02 -0.02 3.53 → 0.00 -0.05 3.55", "N -0.02 3.53 -0.02 → 0.00 3.58 -0.04", "N -0.01 -1.87 1.79 → 0.00 -1.90 1.78", "N 1.92 -0.09 1.79 → 1.78 -0.04 1.73", "N 0.02 3.54 3.54 → -0.01 3.57 3.58", "B 0.90 -2.77 0.86 → 0.92 -2.81 0.87", "B -2.73 -0.95 -0.95 → -2.77 -0.95 -0.95", "B -0.90 4.47 2.65 → -0.91 4.48 2.67", "B -0.90 2.65 4.47 → -0.91 2.64 4.46", "N 0.00 -3.66 -0.05 → -0.01 -3.67 -0.05", "B 0.90 0.86 -2.77 → 0.89 0.86 -2.76", "B 0.90 -0.95 2.67 → 0.89 -0.94 2.66", "B 2.76 0.85 -0.98 → 2.77 0.90 -0.93", "N -3.64 1.76 1.76 → -3.61 1.75 1.76", "B 2.76 -0.98 0.85 → 2.77 -0.93 0.89", "B 0.91 -2.76 -2.77 → 0.92 -2.79 -2.76", "N 1.89 3.62 1.76 → 1.80 3.58 1.77", "N 1.89 1.76 3.62 → 1.80 1.77 3.57", "N 0.00 -0.05 -3.66 → -0.01 -0.06 -3.64", "B 0.90 4.47 0.87 → 0.90 4.48 0.86", "B 0.90 0.87 4.47 → 0.90 0.86 4.47"]}, "run_times": ["r²SCAN single point, in the DFT code, 2 runs (129 atoms): 11 to 17 s each on 16 vCPUs (AMD EPYC).", "HSE06 single point, in the DFT code, 2 runs (129 atoms): 54 to 66 s each on 16 vCPUs (AMD EPYC).", "RPA+ single point on r²SCAN's orbitals, in the DFT code, 2 runs (129 atoms): 1,153 to 1,175 s each on 32 vCPUs (AMD EPYC).", "RPA+ single point on HSE06's orbitals, in the DFT code, 2 runs (129 atoms): 1,659 to 1,693 s each on 32 vCPUs (AMD EPYC).", "CCSD(T) within RPA+ single point on HSE06's orbitals, in the DFT code, 2 runs (129 atoms): 2,589 to 2,665 s each on 32 vCPUs (AMD EPYC)."]}